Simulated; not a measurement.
{"formula": "TaNb2Si6", "space_group": "C222", "property": "orbital make-up of the electronic states", "method": {"name": "r²SCAN, with Löwdin's projections of the states", "program": "our DFT code", "known_error": "In our tests on 61 crystals, our DFT code and VASP agreed within 0.05 eV on a centre and 1 point on a share nine times in ten, but another choice of orbitals often changes a share by 10 to 60% of itself, and typically moves a centre by 0.1 eV, or by 0.3 for an early metal's d and 0.7 for a metal's p."}, "notes": ["Our DFT code projects the states on free atoms' orbitals, made orthogonal by Löwdin's method, and our own script averages over energy, so counts and shares are approximate.", "A shell's centre is the mean energy of the middle 80% of its filled states, over all its element's atoms, and its marks are the means around their 10% and 90% points. Its count includes its share of the bonds, so a formally empty shell has one too.", "Energies are from the Fermi level, and states are counted down to −17 eV. A shell may have gaps between its marks, so its centre is a mean and needn't be a level. Weight in a distant band can pull a mark far out, and the centre too.", "Densities of states are of both spins, and are converged to about 5%, except beside narrow peaks and in dips. Those at the Fermi level are averaged over about 0.1 eV, so beside a steep edge they take in its tail.", "The rest of the states lies in shells that aren't named, such as most elements' outer s, or in no orbital, as between the atoms. Most metals' empty p shells aren't projected on, so their neighbours' counts and shares take in part of that weight.", "These states are calculated without spin–orbit coupling, which would split Ta 5d."], "values": {"filled_shells": {"Ta 5d": {"electrons_per_atom": 4.4, "centre_eV": -3.03, "lower_mark_eV": -7.6, "upper_mark_eV": -0.9}, "Nb 4d": {"electrons_per_atom": 4.6, "centre_eV": -2.96, "lower_mark_eV": -7.5, "upper_mark_eV": -0.8}, "Si 3p": {"electrons_per_atom": 2.7, "centre_eV": -4.35, "lower_mark_eV": -9.5, "upper_mark_eV": -1.7}}, "states_at_the_fermi_level_per_eV_per_atom": 0.33, "mean_states_per_eV_per_atom_in_ranges_from_the_fermi_level": {"−1.5 to 0 eV": 0.29, "−0.3 to 0 eV": 0.33, "0 to 0.3 eV": 0.33, "0 to 1.5 eV": 0.25}, "shares_at_the_fermi_level_percent": {"Nb 4d": 48, "Ta 5d": 23, "Si 3p": 22, "the rest": 7}, "states_at_the_fermi_level_per_eV_per_atom_of_its_element": {"Ta 5d": 0.67, "Nb 4d": 0.72, "Si 3p": 0.11}}, "structure": {"cell": {"a": 4.791, "b": 8.294, "c": 6.572}, "sites": [["Ta", "2a", 0, 0, 0], ["Nb", "4k", 0.25, 0.25, 0.6676], ["Si", "4g", 0, 0.3417, 0], ["Si", "8l", 0.2373, 0.4205, 0.3334]], "relaxed_in": "r²SCAN", "starting_structure": "a calculated one from the Alexandria database"}, "ground_state": {"method": "r²SCAN", "program": "our DFT code", "energy_above_hull_meV_per_atom": 0, "magnetic_order": "none"}, "notes_on_the_results": {"notes": ["Within 1.5 eV of the Fermi level the density of states, per eV and atom and averaged over about 0.1 eV, is highest (0.49) at the lower end of that range. Within 1.5 eV of the Fermi level it is lowest (0.18) at −0.45 eV."]}, "run_times": {"this_property": ["Our DFT code, r²SCAN single point with density of states (9 atoms, 486 k-points, 2,560-point k-mesh for the density of states): 32 s on 16 vCPUs (AMD EPYC)."]}}